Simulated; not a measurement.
{"formula": "MgGeO3", "space_group": "Pbca", "property": "large polarons", "method": {"name": "r²SCAN, by Fröhlich's model and Feynman's solution of it, from the band masses, the Born charges and the vibrations at Γ", "program": "dft", "known_error": "In our tests on six simple semiconductors and halides, the electrons' coupling lay within 20% of the value that follows from measurements in five (listed by Devreese, arXiv:cond-mat/0004497) and was half of it in CuCl (whose measured phonon we took from memory), and holes, edges of d or f bands and compounds of Pb, Bi or Po weren't tested."}, "notes": ["Masses are in electron masses, at the polar phonons' energy from each band edge, and α is the Fröhlich coupling. The model leaves out short-range forces, which can trap a carrier whatever its α.", "The remaining notes are on the crystal's structure and ground state.", "A real form can lie above another if it is made at high pressure or temperature. DFT can also misrank two forms, as r²SCAN puts rutile above anatase, and hcp Co above bcc.", "The gap in r²SCAN is typically 20 to 30% too narrow, by our tests."], "caution": "The crystal's structure or ground state is in some doubt; see the notes after the results.", "structure": {"cell": {"a": 5.344, "b": 18.852, "c": 8.947}, "sites": [["Mg", "8c", 0.1506, 0.1233, 0.1569], ["Mg", "8c", 0.1583, 0.1222, 0.5115], ["Ge", "8c", 0.0406, 0.7293, 0.6547], ["Ge", "8c", 0.1939, 0.0278, 0.8398], ["O", "8c", 0.0195, 0.6791, 0.1596], ["O", "8c", 0.0335, 0.6871, 0.4853], ["O", "8c", 0.1283, 0.5557, 0.678], ["O", "8c", 0.1616, 0.1931, 0.7085], ["O", "8c", 0.1696, 0.5696, 0.988], ["O", "8c", 0.184, 0.5647, 0.3379]], "relaxed_in": "r²SCAN", "starting_structure": "a calculated one from the Materials Project"}, "values": {"electron_frohlich_coupling": 1.68, "electron_polaron_binding_meV": 130, "electron_polaron_mass_m_e": 0.56, "hole_frohlich_coupling": null, "hole_polaron_binding_meV": null, "hole_polaron_mass_m_e": null, "mean_longitudinal_polar_phonon_meV": 75}, "ground_state": {"method": "r²SCAN", "program": "dft", "energy_above_hull_meV_per_atom": 6, "magnetic_order": "none"}, "notes_on_the_results": {"notes": ["ε∞ is 3.09 and ε₀ is 7.76, and 1/ε∞ − 1/ε₀, as a mean over directions, is 0.195. The longitudinal polar modes that screen most lie between 45 and 112 meV.", "Electrons, at Γ: the conductivity mass is 0.41, and α uses ⟨√m⟩² = 0.40. Summed over the polar modes, α is 1.68, and with a mean phonon of 75 meV the length √(ħ/2mω) is 11.3 Å. The polaron is bound by 130 meV, and its mass is 0.56.", "Holes, at Γ: by our interpolation, one of their bands is flat, or curves the other way, in some direction, so no mass is given, and the model isn't applied.", "Each band within 0.12 eV of an edge is calculated out to 0.4 Å⁻¹ from it, and interpolated smoothly between the calculated directions. The conductivity mass is from the carriers' mean squared speed in those bands, by Boltzmann's weights. Their kT is set to two fifths of the phonons' energy, so that a parabolic band's current would be carried at that energy.", "For the coupling and the range of masses, a band is taken as a parabola in each direction, which understates α and the polaron's mass where it flattens further out. Where it doesn't reach the phonons' energy, the parabola is fitted where it comes nearest to that, and is rough. In the coupling, a split-off band counts by its Boltzmann factor at 300 K, or is left out if it's over 0.04 eV away and flat in some direction. A polaron's mass is the conductivity mass times the factor that Feynman's whole solution gives for the ellipsoid that best fits its band.", "The remaining notes are on the crystal's structure and ground state.", "The crystal lies 6 meV per atom above another structure of this formula, a measured one (COD 9000963) in space group C2/c."]}, "run_times": {"this_property": ["r²SCAN DFPT Γ-point phonons, permittivity and Born charges with their ground state (80 atoms, 12 k-points, further k-points of its own for the field's response): 18 min on 16 vCPUs (Intel Xeon).", "r²SCAN single point with band energies (80 atoms, 12 k-points, bands at 56 k-points): 4 s on one H100 GPU.", "r²SCAN single point with band energies (80 atoms, 12 k-points, bands at 169 k-points): 3.3 min on 16 vCPUs (Intel Xeon).", "Together these used 5.8 vCPU-hours and 4 s of an H100."]}}